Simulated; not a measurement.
{"formula": "Li4GdUO6", "space_group": "C2", "property": "refractive index and optical absorption", "method": {"name": "r²SCAN+U by independent particles, moved to HSE06's gap, without excitons, local fields, phonons or spin–orbit coupling", "program": "dft", "known_error": "We have no test on magnets, and in our tests on 54 other crystals with direct gaps over 1.2 eV, it missed the refractive index measured below the gap by 3% on average."}, "notes": ["Spin–orbit coupling, which is left out, splits a partly filled f shell, and may change the gap and this spectrum markedly.", "The onsets share the error of HSE06's gap. We have no test on such magnets, and in our tests on four magnetic dioxides of actinides HSE06 missed the measured gap by 0.3 eV on average.", "The remaining notes are on the crystal's structure and ground state.", "The ground state's moments on uranium are the spins alone, without the orbital moments that spin–orbit coupling brings. The real moments on uranium, and their order, may be quite different, or they may vanish.", "In our tests on UO₂, CeO₂ and CeF₃, the gap in r²SCAN+U was about 1 to 3 eV too narrow (against the measured gaps in Chen and Kaltsoyannis, J. Phys. Chem. C 126, 11426, 2022; Lukens et al., Chemical Science, 2023; and Itoh et al., Journal of Luminescence, 2009).", "With spin–orbit coupling a gap in r²SCAN+U is usually too narrow, so it needn't be nearer the real one than the gap without.", "r²SCAN+U can choose the wrong magnetic order, or give one to a crystal that really has none."], "values": {"refractive_index_at_long_wavelengths": 1.92, "electronic_permittivity": 3.69, "refractive_index_at_589_nm": 1.96, "refractive_index_at_589_nm_by_polarisation": {"nearly perpendicular to the ab plane": 1.89, "along b": 1.99, "at 6° from a": 2.0}, "birefringence_at_long_wavelengths": 0.104, "birefringence_at_589_nm": 0.113, "abbe_number": 35, "onset_of_direct_absorption_at_1_per_μm_eV": 3.95, "onset_above_band_gap_eV": 0.02, "onset_of_direct_absorption_at_10_per_μm_eV": 5.54, "direct_absorption_at_589_nm_per_μm": 0, "efficiency_of_an_ideal_solar_cell_0.5_μm_thick_by_direct_absorption_percent": 0.0}, "structure": {"cell": {"a": 5.623, "b": 10.016, "c": 5.248, "beta": 108.85}, "sites": [["Li", "2a", 0, 0, 0], ["Li", "2a", 0, 0.2674, 0], ["Li", "2a", 0, 0.6216, 0], ["Li", "2b", 0, 0.1366, 0.5], ["Gd", "2b", 0, 0.8062, 0.5], ["U", "2b", 0, 0.4742, 0.5], ["O", "4c", 0.2276, 0.3188, 0.7396], ["O", "4c", 0.2326, 0.6336, 0.7512], ["O", "4c", 0.25, 0.4797, 0.2717]], "relaxed_in": "r²SCAN+U (U = 1 eV on uranium)", "starting_structure": "a calculated one from the Open Quantum Materials Database"}, "ground_state": {"method": "r²SCAN+U", "program": "dft", "energy_above_hull_meV_per_atom": 87, "magnetic_order": "antiferromagnetic"}, "notes_on_the_results": {"notes": ["Every transition is moved up by 1.16 eV, which makes the least direct gap 3.93 eV, as in HSE06. That is also its band gap.", "The transition across r²SCAN+U's least direct gap is forbidden or nearly so: its Kane energy 2|p|²/m is under 0.01 eV. No transition at that point up to 3.0 eV higher has a mean Kane energy of 1 eV.", "Some polarisation reaches 1 per μm at 3.94 eV, and at 4.22 eV all of them do, a spread of 0.28 eV. The first polarisation lies at 10° from a and the last nearly perpendicular to the ab plane, 87° apart.", "Up to 11 eV, the mean ε₂, smoothed by 0.1 eV, has peaks of 3.2 at 6.3 eV and 4.6 at 8.2 eV.", "In a magnet one shift for all transitions is crude, and those within an ion's own shell, which colour many such crystals, are missing. With uranium, spin–orbit coupling could lower the edge by anything from almost nothing to about 1.2 eV, and no value from this spectrum is corrected for that. If p, d or f levels of uranium form a band edge, spin–orbit coupling mixes them, which can brighten a weak or forbidden transition, though not one that parity forbids, and can shrink the spread between polarisations. r²SCAN+U misplaces the f levels of Gd and uranium, so the transitions from or to them are unreliable."]}, "run_times": {"this_property": ["HSE06 single point with band energies, 2 runs (24 atoms, 24 k-points, bands at 3 k-points, spin-polarised): 4.9 to 5.8 min each on 16 vCPUs (Intel Xeon).", "PBEsol+U single point, 2 runs (24 atoms, 12 k-points, spin-polarised): 31 to 42 s each on 4 vCPUs (Intel Xeon).", "PBEsol+U search for the lowest filling of the orbitals (24 atoms, 12 k-points, spin-polarised, light settings): 44 s on 4 vCPUs (Intel Xeon).", "r²SCAN+U single point with independent-particle optics, 2 runs (24 atoms, 192 k-points, spin-polarised): 4.2 min (1 k-point for the optics, 84 empty bands) and 37 min (113 empty bands, k·p interpolation between the k-points) on 16 vCPUs (Intel Xeon).", "Together these used 14 vCPU-hours."]}}